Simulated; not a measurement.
{"formula": "Cu4O(PO4)2", "space_group": "Pnma", "property": "phonon spectrum", "method": {"name": "harmonic phonons by finite displacements in r²SCAN", "program": "The DFT code for the forces and phonopy 4.13 for the interpolation, with our own scripts for the force constants and sums", "known_error": "In our tests of r²SCAN on magnetic insulators, mostly with a U, the highest optical frequency at Γ, without any longitudinal shift, was typically 1% from the measured one and at worst 35% (17 crystals), and the entropy, which lacks the spins' part, up to 22% too low (4)."}, "notes": ["The force constants are from frozen waves at 8 distinct wavevectors, on a superlattice that is at least 12 Å across.", "Its magnetic state has less symmetry than its space group, as has any distortion that comes with it, which can split modes, and where it makes two kinds of one named point, the softer is listed.", "The LO–TO splitting is from Born charges and ε∞ found by perturbation theory with PBEsol+U, on the crystal as relaxed in PBEsol+U, with a U of 7 eV on Cu, so the longitudinal modes and the highest frequency are less sure than the rest.", "The optical frequencies at Γ are without the shift of the longitudinal modes.", "The sums over the modes are given whether or not the crystal survives to each temperature, and leave out anharmonicity, thermal expansion and the spins' part.", "The forces are those of its calculated ferrimagnetic order at 0 K.", "An instability between the calculated wavevectors could be missed, as could a weak one to a uniform strain.", "The Debye temperature is that of a Debye spectrum with the same mean frequency, and can lie far from the usual one, which rests on the sound waves.", "The dispersion's lines are in the reciprocal axes of the conventional cell, and run from Γ up to the wave that doubles the primitive cell. A point with * is interpolated, which is least sure for the lowest branches, and can make a real mode imaginary. At ζ = 0 the longitudinal modes have their shift for that direction. The moments make some equivalent directions unlike. Each line is only one of those, and its indices don't say which. Only the lowest and the highest modes are listed, and … stands for the rest.", "Wavevectors q are in the reciprocal axes of the conventional cell.", "The remaining notes are on the crystal's structure and ground state.", "r²SCAN can choose the wrong magnetic order, or give one to a crystal that really has none."], "caution": "The crystal's structure or ground state is in some doubt; see the notes after the results.", "values": {"has_imaginary_modes": false, "highest_frequency_cm-1": 1246, "optical_frequencies_at_gamma_cm-1": [45, 46, 52, 58, 70, 74, 77, 80, 84, 85, 90, 93, 95, 103, 106, 107, 108, 110, 113, 118, 123, 125, 125, 129, 131, 131, 136, 137, 146, 147, 149, 151, 152, 153, 159, 165, 168, 168, 169, 171, 174, 181, 182, 184, 185, 187, 191, 197, 200, 203, 206, 208, 212, 213, 214, 215, 217, 222, 226, 230, 231, 232, 237, 238, 241, 248, 250, 253, 256, 262, 269, 270, 272, 275, 277, 281, 285, 287, 292, 298, 301, 303, 305, 316, 319, 329, 343, 346, 351, 388, 388, 395, 397, 430, 432, 434, 436, 441, 443, 443, 445, 456, 458, 463, 463, 466, 467, 469, 471, 472, 480, 498, 499, 538, 540, 543, 545, 547, 550, 551, 552, 554, 557, 561, 562, 566, 571, 576, 578, 580, 582, 583, 586, 590, 591, 594, 595, 612, 614, 620, 622, 636, 639, 640, 644, 925, 926, 928, 928, 929, 936, 936, 942, 951, 959, 960, 961, 962, 963, 973, 984, 992, 999, 1011, 1012, 1015, 1016, 1017, 1031, 1034, 1057, 1072, 1074, 1199, 1201, 1206, 1209], "highest_longitudinal_frequency_at_gamma_cm-1": 1246, "frequencies_at_zone_boundary_cm-1": {"q = (0, 0, 1/2)": [28, 28, 35, 35, 49, 50, 58, 59, 73, 75, 79, 80, 87, 87, 100, 100, 104, 105, 109, 110, 112, 113, 123, 124, 127, 127, 128, 129, 131, 131, 142, 143, 145, 145, 148, 149, 166, 166, 167, 167, 170, 170, 172, 172, 180, 181, 183, 184, 187, 187, 198, 199, 205, 205, 210, 210, 214, 214, 221, 222, 228, 228, 229, 231, 232, 234, 241, 244, 250, 251, 255, 255, 268, 269, 270, 270, 281, 281, 281, 282, 288, 289, 298, 299, 303, 305, 318, 318, 336, 338, 348, 348, 388, 388, 395, 396, 432, 432, 435, 435, 442, 442, 443, 444, 456, 457, 463, 463, 468, 468, 469, 470, 481, 482, 498, 499, 540, 541, 543, 544, 547, 548, 553, 554, 554, 554, 563, 564, 566, 567, 578, 578, 583, 584, 586, 588, 590, 590, 594, 594, 613, 614, 620, 622, 637, 638, 643, 643, 926, 926, 928, 929, 930, 931, 947, 948, 959, 959, 960, 961, 962, 963, 986, 987, 996, 996, 1012, 1012, 1017, 1017, 1032, 1033, 1054, 1054, 1076, 1077, 1200, 1200, 1208, 1208], "q = (1/2, 0, 0)": [54, 54, 62, 62, 65, 66, 68, 68, 74, 74, 76, 76, 85, 85, 96, 99, 100, 102, 107, 107, 116, 117, 118, 120, 124, 125, 131, 131, 144, 146, 146, 148, 152, 152, 155, 155, 156, 157, 164, 164, 169, 169, 173, 174, 179, 179, 183, 183, 184, 184, 192, 192, 204, 205, 210, 210, 217, 217, 220, 221, 227, 227, 232, 233, 236, 237, 239, 240, 244, 244, 247, 249, 256, 256, 262, 262, 272, 272, 281, 281, 290, 291, 296, 297, 310, 310, 313, 313, 330, 330, 342, 342, 397, 398, 407, 408, 429, 429, 440, 440, 442, 442, 445, 445, 451, 452, 455, 455, 463, 464, 471, 471, 477, 477, 502, 503, 543, 544, 546, 547, 551, 551, 554, 554, 557, 558, 568, 568, 571, 572, 577, 577, 579, 579, 587, 587, 606, 606, 610, 610, 617, 618, 619, 620, 621, 621, 625, 625, 924, 924, 929, 929, 936, 936, 941, 942, 955, 955, 959, 960, 962, 963, 973, 974, 997, 997, 1008, 1008, 1013, 1014, 1014, 1014, 1043, 1043, 1084, 1084, 1215, 1215, 1236, 1236], "q = (0, 1/2, 1/2)": [54, 55, 68, 69, 74, 75, 77, 79, 85, 86, 88, 88, 99, 100, 102, 103, 105, 106, 118, 118, 121, 121, 131, 132, 134, 136, 138, 138, 138, 139, 142, 143, 145, 147, 150, 151, 159, 160, 163, 164, 173, 174, 174, 175, 180, 181, 183, 184, 187, 191, 199, 200, 206, 207, 210, 211, 213, 214, 220, 221, 227, 229, 234, 236, 244, 244, 246, 248, 253, 255, 257, 258, 262, 265, 269, 270, 272, 273, 283, 284, 288, 289, 290, 290, 312, 312, 317, 318, 334, 335, 348, 348, 391, 392, 393, 394, 430, 430, 436, 436, 442, 444, 449, 450, 453, 454, 455, 455, 470, 471, 471, 472, 482, 484, 485, 487, 542, 544, 545, 546, 555, 557, 557, 558, 558, 560, 563, 565, 572, 573, 574, 576, 583, 583, 587, 587, 591, 592, 596, 597, 614, 615, 616, 617, 636, 637, 638, 639, 926, 926, 928, 928, 933, 934, 936, 939, 939, 942, 945, 947, 978, 979, 982, 983, 1002, 1003, 1008, 1009, 1024, 1026, 1029, 1030, 1060, 1062, 1073, 1075, 1201, 1202, 1203, 1203], "q = (1/2, 0, 1/2)": [57, 57, 62, 62, 64, 65, 67, 67, 76, 77, 80, 80, 83, 83, 94, 96, 100, 101, 106, 106, 116, 117, 120, 121, 123, 124, 131, 131, 147, 147, 150, 150, 152, 153, 155, 155, 157, 157, 163, 163, 168, 169, 174, 174, 178, 178, 182, 183, 184, 184, 195, 195, 202, 203, 203, 204, 218, 218, 221, 221, 227, 228, 231, 232, 240, 241, 241, 242, 242, 243, 244, 248, 256, 256, 262, 263, 273, 273, 281, 281, 288, 289, 297, 297, 309, 309, 314, 314, 334, 334, 339, 339, 399, 399, 405, 405, 429, 429, 440, 440, 442, 442, 445, 445, 452, 453, 456, 456, 462, 463, 470, 471, 478, 479, 502, 502, 544, 544, 547, 548, 550, 550, 553, 553, 558, 558, 569, 570, 571, 572, 577, 577, 579, 579, 586, 586, 608, 608, 608, 609, 618, 618, 619, 620, 622, 622, 624, 624, 924, 924, 928, 928, 934, 934, 948, 948, 952, 952, 959, 960, 962, 963, 974, 974, 998, 998, 1007, 1007, 1013, 1014, 1014, 1014, 1043, 1043, 1084, 1084, 1215, 1216, 1235, 1235], "q = (0, 1/2, 0)": [60, 61, 64, 64, 74, 77, 78, 79, 79, 80, 93, 93, 96, 97, 99, 100, 107, 107, 118, 120, 121, 121, 131, 133, 136, 136, 137, 137, 137, 138, 144, 144, 146, 148, 153, 153, 157, 157, 158, 159, 172, 172, 179, 180, 182, 182, 184, 184, 191, 192, 196, 197, 200, 201, 213, 214, 214, 215, 220, 220, 232, 233, 233, 235, 242, 243, 245, 246, 250, 251, 259, 261, 267, 268, 269, 270, 272, 273, 283, 284, 287, 288, 288, 289, 312, 313, 316, 317, 336, 337, 347, 348, 391, 392, 393, 394, 430, 430, 436, 436, 441, 443, 449, 450, 453, 454, 455, 456, 470, 471, 471, 472, 482, 484, 485, 487, 543, 544, 545, 546, 555, 556, 556, 558, 559, 561, 563, 565, 571, 574, 574, 575, 583, 583, 587, 588, 592, 592, 596, 597, 614, 615, 616, 617, 636, 637, 638, 639, 926, 927, 927, 928, 934, 934, 937, 938, 939, 942, 945, 947, 978, 979, 982, 983, 1003, 1005, 1006, 1009, 1024, 1025, 1028, 1030, 1063, 1065, 1071, 1072, 1201, 1202, 1203, 1203], "q = (1/2, 1/2, 1/2)": [64, 64, 65, 65, 70, 70, 72, 73, 92, 93, 94, 95, 102, 102, 103, 104, 111, 111, 112, 112, 120, 122, 122, 123, 130, 131, 131, 132, 148, 149, 150, 151, 156, 157, 159, 160, 168, 168, 168, 169, 178, 178, 179, 179, 183, 184, 184, 184, 200, 200, 201, 201, 204, 205, 205, 206, 213, 214, 215, 216, 232, 233, 233, 233, 245, 246, 247, 248, 255, 255, 256, 256, 263, 264, 264, 264, 268, 269, 270, 270, 280, 280, 280, 280, 310, 310, 311, 311, 334, 334, 334, 334, 393, 393, 395, 395, 435, 435, 435, 435, 446, 446, 447, 447, 451, 451, 452, 452, 474, 474, 475, 475, 483, 483, 485, 486, 545, 546, 547, 548, 551, 552, 553, 554, 566, 568, 569, 570, 582, 584, 584, 586, 587, 587, 588, 590, 598, 600, 600, 602, 610, 610, 611, 611, 625, 625, 626, 626, 926, 926, 927, 928, 935, 937, 938, 939, 942, 943, 944, 945, 976, 978, 978, 979, 997, 998, 999, 999, 1028, 1029, 1030, 1031, 1059, 1059, 1061, 1062, 1214, 1214, 1214, 1215], "q = (1/2, 1/2, 0)": [64, 64, 65, 65, 71, 71, 73, 73, 92, 92, 93, 94, 101, 101, 102, 102, 109, 110, 111, 112, 124, 124, 125, 125, 132, 132, 132, 133, 149, 150, 151, 152, 156, 156, 157, 157, 166, 167, 167, 168, 178, 178, 179, 179, 183, 183, 184, 184, 199, 200, 200, 201, 204, 204, 205, 206, 213, 214, 214, 215, 232, 233, 234, 235, 245, 246, 247, 248, 256, 256, 258, 258, 262, 262, 262, 263, 268, 269, 270, 271, 280, 280, 280, 280, 310, 310, 310, 310, 334, 334, 334, 334, 393, 393, 395, 395, 435, 435, 436, 436, 445, 445, 446, 446, 451, 451, 452, 453, 474, 474, 475, 475, 483, 483, 486, 486, 545, 545, 546, 547, 552, 552, 553, 554, 566, 568, 568, 570, 582, 583, 584, 586, 587, 587, 588, 589, 598, 600, 600, 602, 610, 610, 610, 610, 625, 625, 626, 626, 926, 927, 927, 928, 935, 936, 937, 939, 942, 944, 944, 945, 977, 978, 978, 979, 997, 998, 999, 999, 1028, 1029, 1030, 1031, 1059, 1060, 1061, 1062, 1214, 1214, 1215, 1215]}, "dispersion_cm-1": {"(ζ, 0, 0)": {"ζ = 0": [0, 0, 0, 45, 46, 52, 58, 69, 74, 77, 80, 84, 85, 90, 93, 95, 103, "…", 1093, 1201, 1206, 1209, 1246], "ζ = 1/4*": [29, 38, 52, 52, 60, 64, 71, 73, 76, 81, 82, 84, 88, 88, 90, "…", 1089, 1209, 1212, 1220, 1244], "ζ = 1/2": [54, 54, 62, 62, 65, 66, 68, 69, 74, 74, 76, 76, 85, 85, 96, "…", 1084, 1084, 1215, 1215, 1236, 1236]}, "(0, ζ, 0)": {"ζ = 0": [0, 0, 0, 45, 46, 52, 58, 70, 75, 77, 81, 84, 85, 90, 93, 95, 103, "…", 1074, 1199, 1201, 1206, 1209], "ζ = 1/4*": [31, 47, 57, 63, 65, 66, 68, 69, 72, 78, 83, 88, 90, 98, 99, "…", 1073, 1200, 1201, 1205, 1207], "ζ = 1/2": [60, 61, 64, 64, 74, 77, 78, 79, 79, 80, 93, 93, 96, 97, 99, "…", 1072, 1201, 1202, 1203, 1203]}, "(0, 0, ζ)": {"ζ = 0": [0, 0, 0, 45, 46, 52, 58, 69, 74, 77, 80, 84, 85, 90, 94, 102, 106, "…", 1079, 1199, 1201, 1206, 1209], "ζ = 1/4*": [15, 18, 31, 40, 47, 50, 52, 71, 74, 77, 80, 81, 83, 92, 95, "…", 1078, 1199, 1201, 1207, 1209], "ζ = 1/2": [28, 28, 35, 35, 49, 50, 58, 59, 73, 75, 79, 80, 87, 87, 100, 100, "…", 1077, 1200, 1200, 1208, 1208]}}, "density_of_states": {"bin_width_cm-1": 100, "percent_of_modes": [8, 20, 18, 6, 11, 13, 5, 0, 0, 10, 6, 0, 2]}, "mean_frequency_cm-1": 439, "mean_frequency_by_element_cm-1": {"Cu": 194, "P": 630, "O": 505}, "debye_temperature_of_the_mean_frequency_K": 842, "widest_gap_cm-1": 277, "branch_groups": [{"branches": 92, "range_cm-1": [0, 352], "kinetic_energy_percent": {"Cu": 48, "O": 45}}, {"branches": 4, "range_cm-1": [388, 412], "kinetic_energy_percent": {"O": 48, "Cu": 30, "P": 21}}, {"branches": 20, "range_cm-1": [429, 503], "kinetic_energy_percent": {"O": 89}}, {"branches": 32, "range_cm-1": [538, 646], "kinetic_energy_percent": {"O": 77, "P": 18}}, {"branches": 28, "range_cm-1": [923, 1093], "kinetic_energy_percent": {"O": 70, "P": 30}}, {"branches": 4, "range_cm-1": [1199, 1246], "kinetic_energy_percent": {"O": 70, "P": 30}}], "zero_point_energy_meV_per_atom": 81.6, "vibrational_free_energy_meV_per_atom": {"50 K": 81, "100 K": 80, "200 K": 71, "298 K": 55, "600 K": -27, "1000 K": -187}, "vibrational_entropy_J_per_K_mol_atoms": {"50 K": 1.4, "100 K": 5.0, "200 K": 12.3, "298 K": 18.5, "600 K": 32.5, "1000 K": 44.2}, "isochoric_heat_capacity_J_per_K_mol_atoms": {"50 K": 3.0, "100 K": 7.6, "200 K": 13.7, "298 K": 17.3, "600 K": 22.1, "1000 K": 23.8}, "isochoric_specific_heat_at_298_K_J_per_g_K": 0.564, "mean_on_site_force_constant_N_per_m": {"Cu": 199, "P": 948, "O": 327}, "rms_displacement_along_one_axis_at_298_K_Å": {"Cu": 0.093, "P": 0.071, "O": 0.096}, "rms_displacement_along_one_axis_at_0_K_Å": {"Cu": 0.044, "P": 0.04, "O": 0.058}, "rms_displacement_by_axis_at_298_K_Å": {"Cu": {"a": 0.069, "b": 0.1, "c": 0.106}, "P": {"a": 0.059, "b": 0.073, "c": 0.081}, "O": {"a": 0.078, "b": 0.098, "c": 0.111}}}, "structure": {"cell": {"a": 8.083, "b": 6.243, "c": 13.493}, "sites": [["Cu", "4c", 0.0688, 0.25, 0.0876], ["Cu", "4c", 0.357, 0.25, 0.9454], ["Cu", "8d", 0.1454, 0.0051, 0.6575], ["P", "4c", 0.1554, 0.25, 0.4175], ["P", "4c", 0.4984, 0.25, 0.6571], ["O", "4c", 0.0909, 0.25, 0.5266], ["O", "4c", 0.0986, 0.25, 0.7439], ["O", "4c", 0.121, 0.25, 0.9296], ["O", "4c", 0.3009, 0.25, 0.0898], ["O", "4c", 0.3405, 0.25, 0.4182], ["O", "8d", 0.0913, 0.0452, 0.3643], ["O", "8d", 0.1106, 0.5484, 0.152]], "relaxed_in": "r²SCAN", "starting_structure": "a calculated one from the Materials Project"}, "ground_state": {"method": "r²SCAN", "program": "dft", "energy_above_hull_meV_per_atom": 7, "magnetic_order": "ferrimagnetic"}, "notes_on_the_results": {"notes": ["The zone's boundary is listed only where a wave doubles the cell. The softest mode there has 59% of its kinetic energy on Cu, 29% on O and 12% on P, and moves the atoms mostly along b.", "The remaining notes are on the crystal's structure and ground state.", "Its opposed Cu moments are equal, as in an antiferromagnet, and it counts as ferrimagnetic only because the cell that was calculated lacks the symmetry that relates their sites in the structure that is given.", "In its magnetic order, a distortion shifts atoms by up to 0.04 Å, which is averaged out in the structure that is given.", "Without a U, the gap in r²SCAN of a compound with moments on an open d shell can be several times too narrow."]}, "run_times": {"this_property": ["r²SCAN single point, 1621 runs (spin-polarised): from 59 s (60 atoms, 48 k-points) to 25 min (120 atoms, 24 k-points) on 16 vCPUs, summing to 134 h.", "PBEsol+U single point, 3 runs (60 atoms, spin-polarised): from 20 s (18 k-points) to 3.0 min (60 k-points) on 16 vCPUs, summing to 3.7 min.", "PBEsol+U search for the lowest filling of the orbitals (60 atoms, 4 k-points, spin-polarised, light settings): 3.5 min on 4 vCPUs (Intel Xeon).", "PBEsol+U relaxation (60 atoms, 18 k-points, spin-polarised, 7 steps): 3.6 min on 16 vCPUs (Intel Xeon).", "PBEsol+U single point with band energies, 3 runs (60 atoms, 60 k-points, spin-polarised): from 99 s (bands at 30 k-points) to 5.2 min (bands at 65 k-points) on 16 vCPUs, summing to 11 min.", "PBEsol+U DFPT permittivity and Born charges with their ground state (60 atoms, 24 k-points, further k-points of its own for the field's response, spin-polarised): 6.3 min on 16 vCPUs (AMD EPYC).", "phonopy, phonon spectrum and thermal properties from given force constants (60 atoms): 23 s on 4 vCPUs (AMD EPYC).", "phonopy, phonon density of states from given force constants (60 atoms): 8 s on 4 vCPUs (AMD EPYC).", "phonopy, phonon dispersion from given force constants (60 atoms): 4 s on 4 vCPUs (AMD EPYC).", "Together these used 2147 vCPU-hours."]}}